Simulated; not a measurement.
{"reaction": "GeH3Br → GeH2 + HBr", "what": "Reductive elimination of H–Br from bromogermane, in the gas", "about": "Each species is calculated as one uncharged molecule in vacuum, in its lowest form found, whatever its form in a real solid, liquid or vapour. Molecules are chosen to fill series, and some have never been made.", "series": ["Reductive elimination of H–Br from MH3Br, in the gas", "Reductive elimination of H–X from GeH3X, in the gas"], "method": {"program": "The DFT code, in Gaussian basis sets, with all electrons and scalar relativity (X2C).", "structures": "Shapes, conformers and spins were searched with the learned potential OrbMol-v2. The lowest few of each spin were then relaxed in PBE0-D3(BJ), which also gave the harmonic vibrations. That used x2c-TZVPPall on C and H, and the energies' basis on other atoms.", "energies": "Single points on those structures, each with a search for lower electronic states, in x2c-TZVPPall (quadruple zeta from K on) with added diffuse functions, and with no counterpoise correction. Open shells are unrestricted, and so is a singlet where that lowers it. Each species has the spin that is lowest in ωB97M-V, which is the main method. ωB97M(2) is a double hybrid.", "CCSD(T)": "On restricted Hartree–Fock orbitals, in x2c-TZVPPall, plus MP2's change on going to x2c-QZVPPall with added diffuse functions. Hf to Hg instead have cc-pwCVTZ-PP and cc-pwCVQZ-PP, with core potentials. The valence is correlated, with any shells just under it, and the rest is frozen. It isn't extrapolated to a complete basis.", "thermal_terms": "An ideal gas at 1 bar, of rigid rotors with PBE0-D3(BJ)'s unscaled harmonic vibrations. The entropy of modes under about 100 cm⁻¹ is damped by Grimme's formula. Only one conformer counts, so entropies and free energies of floppy molecules are rough. All the methods share these terms, and the spin–orbit shift.", "charges_and_bond_orders": "Intrinsic charges and spin populations come from the DFT code's own form of intrinsic atomic orbitals, and bond orders are Wiberg–Mayer indices in similar orbitals.", "spin_orbit_coupling": "Only degenerate radicals' first-order lowering is counted, from their PBE0 orbitals, or for a free atom from the DFT code's built-in PBE atom."}, "check_against_measurements": "This reaction counts as unchecked, as the check had too few cases like it. On 16 measured enthalpies of reductive elimination (of H2, CH4, SiH4 or a halogen, mostly from groups 13 and 14), ωB97M-V is off by a mean of 11 kJ/mol (3.7%), and passes the marks that were set beforehand.", "check_of_the_search": "Of 139 random reactions that were searched again, with 2.5 times the effort and other random starts, 0 of 263 species and 2 of 32 saddles came out over 4 kJ/mol lower. The largest fall in a barrier was 41 kJ/mol (13%). The reaction enthalpies moved by a mean of 0.1 kJ/mol (0.04%). That leaves out 1 whose repeat hadn't ended.", "products_less_reactants": {"enthalpy_at_298_K_kJ_per_mol": {"ωB97M-V": 214.5, "PBE0-D3(BJ)": 230.7, "r²SCAN-D4": 237.4, "ωB97M(2)": 226.5, "CCSD(T)": 218.5}, "agreement": "The 5 values agree on its sign. They span 23 kJ/mol, or 11% of ωB97M-V's.", "its_parts_kJ_per_mol": {"ωB97M-V electronic energy": 227.1, "spin–orbit shift": 0.0, "PBE0-D3(BJ) zero-point energy": -18.9, "heating to 298 K": 6.3}, "PBE0-D3(BJ)_entropy_at_298_K_J_per_mol_K": 143, "ωB97M-V_Gibbs_energy_at_1_bar_kJ_per_mol": {"298 K": 172, "500 K": 143, "700 K": 114}, "D3(BJ)_dispersion's_part_of_PBE0's_value_kJ_per_mol": 4.6}, "barrier": {"path": "One step, in the reactant's spin, in which a hydrogen moves from the centre to the ligand, which leaves. No other mechanism was searched, and one may be faster.", "search": "It's the lowest found in 16 tries with the learned potential OrbMol-v2, refined in ωB97M-V. It was followed downhill to both sides in ωB97M-V too.", "check_against_measurements": "This reaction counts as unchecked, as the check had too few cases like it. A check on 9 measured activation energies (of β-hydride elimination from alkyls of B, Al and Ga, and of the decay of SiH4, Si2H6 and GeH4) missed its marks, as only 5 gave a saddle in PBE0. With ωB97M-V added for such saddles, 9 of the same cases give one, and ωB97M-V is off by a mean of 10 kJ/mol (6.3%), and most on Si2H6, whose saddle lies under its products. Its changes between like molecules are 83% off, and too few are clear for a verdict.", "notes": ["PBE0-D3(BJ) gave no saddle here that could be followed down to both sides, so for this barrier the structures and vibrations of the saddle and the reactants are ωB97M-V's."], "from_the_separate_reactants_to_the_saddle_without_tunnelling": {"enthalpy_at_298_K_kJ_per_mol": {"ωB97M-V": 215.4, "PBE0-D3(BJ)": 201.6, "r²SCAN-D4": 194.9, "ωB97M(2)": 223.7, "CCSD(T)": 212.7}, "agreement": "The 5 values agree on its sign. They span 29 kJ/mol, or 13% of ωB97M-V's.", "its_parts_kJ_per_mol": {"ωB97M-V electronic energy": 228.3, "spin–orbit shift": 0.0, "ωB97M-V zero-point energy": -13.5, "heating to 298 K": 0.6}, "ωB97M-V_entropy_at_298_K_J_per_mol_K": 15, "ωB97M-V_Gibbs_energy_at_1_bar_kJ_per_mol": {"298 K": 211, "500 K": 208, "700 K": 205}, "D3(BJ)_dispersion's_part_of_PBE0's_value_kJ_per_mol": -0.1}, "saddle_in_ωB97M-V_with_PBE0's_charges_and_orders": {"imaginary_wavenumber_cm⁻¹": 789, "breaking": [{"bond": "Ge–H", "length_Å": 1.716, "order": 0.54}, {"bond": "Ge–Br", "length_Å": 2.723, "order": 0.68}], "forming": [{"bond": "Br–H", "length_Å": 1.662, "order": 0.43}], "moving_hydrogen's_intrinsic_charge_e": 0.1, "centre's_intrinsic_charge_e": 0.23, "atoms_Å": "Ge 0.000 0.000 0.000; H -1.201 -0.911 -0.330; H 1.284 -0.766 0.843; H 0.377 0.576 -1.381; Br 1.828 -2.016 -0.108"}}, "rates": {"method": "Transition-state theory for this one path, with no tunnelling or recrossing. It's capped where the step or its reverse would outrun the collisions of hard spheres 5 Å across. It's the forward rate alone, in the high-pressure limit, so a small molecule at a reactor's pressure can be far slower, and a surface far faster. The rates aren't checked against measurements, and an error of 10 kJ/mol changes one 8-fold at 300 °C. The methods share their entropies, whose error can be tenfold too, and isn't in the spread.", "200 °C": {"log10_of_the_rate_per_s": {"ωB97M-V": -10.0, "PBE0-D3(BJ)": -8.5, "r²SCAN-D4": -8.9, "ωB97M(2)": -10.9, "CCSD(T)": -9.7}, "spread_across_methods_in_powers_of_ten": 2.4, "in_ωB97M-V": {"set_by": "the saddle", "ΔH_kJ_per_mol": 215, "log10_of_the_prefactor_of_exp(−ΔH/RT)_per_s": 13.8}}, "300 °C": {"log10_of_the_rate_per_s": {"ωB97M-V": -5.8, "PBE0-D3(BJ)": -4.5, "r²SCAN-D4": -4.4, "ωB97M(2)": -6.5, "CCSD(T)": -5.5}, "spread_across_methods_in_powers_of_ten": 2.1, "in_ωB97M-V": {"set_by": "the saddle", "ΔH_kJ_per_mol": 215, "log10_of_the_prefactor_of_exp(−ΔH/RT)_per_s": 13.9}}, "400 °C": {"log10_of_the_rate_per_s": {"ωB97M-V": -2.8, "PBE0-D3(BJ)": -1.7, "r²SCAN-D4": -1.2, "ωB97M(2)": -3.4, "CCSD(T)": -2.6}, "spread_across_methods_in_powers_of_ten": 2.2, "in_ωB97M-V": {"set_by": "the saddle", "ΔH_kJ_per_mol": 215, "log10_of_the_prefactor_of_exp(−ΔH/RT)_per_s": 13.9}}}, "species": [{"species": "GeH3Br", "name": "bromogermane", "formula": "H3BrGe", "spin": "singlet", "starts_relaxed": {"by the learned potential": 16, "by DFT, until clearly higher": 3}, "in_PBE0-D3(BJ)": {"bonds_to_the_centre": [{"ligand": "H", "count": 3, "distances_Å": {"Ge–H": 1.523}, "bond_order": 0.95, "relaxed_force_constant_N_per_m": 275, "ligand's_intrinsic_charge_e": -0.07}, {"ligand": "Br", "count": 1, "distances_Å": {"Ge–Br": 2.306}, "bond_order": 0.94, "relaxed_force_constant_N_per_m": 208, "ligand's_intrinsic_charge_e": -0.28}], "angles_degrees": {"Br–Ge–H": [107], "H–Ge–H": [112]}, "centre's_charge_e": {"intrinsic": 0.51, "Bader": 1.46}, "dipole_moment_D": 1.93, "highest_filled_level_eV": -8.21, "orbital_gap_eV": 7.25, "zero_point_energy_kJ_per_mol": 63.2, "entropy_at_298_K_J_per_mol_K": 276, "strongest_harmonic_infrared_bands_[cm⁻¹,km/mol]": [[304, 28], [832, 196], [875, 77], [2168, 52], [2183, 177]], "atoms_Å": "Ge 0.000 0.000 0.000; H -1.447 -0.475 0.031; H 0.464 0.486 1.366; H 0.231 1.048 -1.080; Br 1.300 -1.825 -0.545"}}, {"species": "GeH2", "name": "germylene", "formula": "H2Ge", "spin": "singlet", "spins_tried": ["singlet", "triplet"], "starts_relaxed": {"by the learned potential": 18, "by DFT, until clearly higher": 6}, "in_PBE0-D3(BJ)": {"bonds_to_the_centre": [{"ligand": "H", "count": 2, "distances_Å": {"Ge–H": 1.589}, "bond_order": 0.99, "relaxed_force_constant_N_per_m": 214, "ligand's_intrinsic_charge_e": -0.1}], "angles_degrees": {"H–Ge–H": [91]}, "centre's_charge_e": {"intrinsic": 0.2, "Bader": 0.81}, "dipole_moment_D": 0.24, "highest_filled_level_eV": -6.96, "orbital_gap_eV": 3.93, "zero_point_energy_kJ_per_mol": 28.4, "entropy_at_298_K_J_per_mol_K": 220, "strongest_harmonic_infrared_bands_[cm⁻¹,km/mol]": [[932, 56], [1906, 318], [1917, 357]], "atoms_Å": "Ge 0.000 0.000 0.000; H 1.074 0.072 -1.170; H 0.936 -0.985 0.825"}}, {"species": "HBr", "name": "hydrogen bromide", "formula": "HBr", "smiles": "Br", "spin": "singlet"}], "run_times": ["search over shapes, conformers and spins, with the learned potential OrbMol-v2, 3 runs (2 to 5 atoms): 10 to 16 s each on 4 vCPUs (AMD EPYC).", "PBE0-D3(BJ) relaxations and vibrations, in the DFT code, 3 runs (2 to 5 atoms): 6 to 115 s each on 4 vCPUs (AMD EPYC).", "single points in four functionals, with PBE0's charges and bond orders, in the DFT code, 5 runs (2 to 5 atoms): 10 to 51 s each on 4 vCPUs (AMD EPYC).", "CCSD(T) in a triple-zeta basis, and MP2 in a quadruple-zeta one, in the DFT code, 3 runs (5 atoms): 12 to 16 s each on 8 vCPUs (AMD EPYC).", "CCSD(T) in a triple-zeta basis, and MP2 in a quadruple-zeta one, in the DFT code, 2 runs (2 to 3 atoms): 3 to 5 s each on 4 vCPUs (AMD EPYC).", "search for the saddle point, with the learned potential OrbMol-v2 (5 atoms): 54 s on 4 vCPUs (AMD EPYC).", "PBE0-D3(BJ) saddle search and vibrations, in the DFT code (5 atoms): 318 s on 4 vCPUs (AMD EPYC).", "ωB97M-V saddle search, relaxations and vibrations, in the DFT code (5 atoms): 547 s on 4 vCPUs (AMD EPYC)."]}